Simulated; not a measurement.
{"formula": "AlOF", "space_group": "Pnma", "property": "elastic stiffness", "method": {"name": "r²SCAN, from the stresses under strains of about 1% with the atoms relaxed, at 0 K", "program": "dft", "known_error": "In our tests of r²SCAN on semiconductors and insulators without moments, the bulk modulus was typically 6% from the measured one (167 crystals), and the shear modulus 4%, mostly too high (57)."}, "notes": ["The constants are the independent ones, in Voigt's notation, with x along a and y in the plane of a and b.", "The first three moduli are a polycrystal's, as Hill's means of Reuss's and Voigt's bounds, and they give the sound speeds and the Debye temperature. The hydrostatic bulk modulus is a single crystal's, in the limit of zero pressure. The minimum conductivity is Cahill's estimate of what vibrations alone would carry in the same solid fully disordered, at high temperature, and isn't the crystal's.", "An elastically stable crystal can still have unstable vibrations.", "The remaining notes are on the crystal's structure and ground state.", "The gap in r²SCAN is typically 20 to 30% too narrow, by our tests."], "values": {"bulk_modulus_GPa": 104, "shear_modulus_GPa": 64.5, "young_modulus_GPa": 160, "poisson_ratio": 0.24, "elastically_stable": true, "elastic_constants_GPa": {"C11": 240, "C12": 43.8, "C13": 77.9, "C22": 208, "C23": 45.4, "C33": 166, "C44": 34.3, "C55": 77.5, "C66": 82.3}, "density_g_per_cm3": 3.33, "hydrostatic_bulk_modulus_GPa": 103, "bulk_modulus_bounds_GPa": [103, 105], "shear_modulus_bounds_GPa": [60.4, 68.6], "universal_anisotropy_index": 0.7, "bulk_over_shear_modulus": 1.61, "young_moduli_along_x_y_z_GPa": [201, 193, 136], "linear_compressibilities_along_x_y_z_per_TPa": [2.22, 3.46, 4.03], "longitudinal_sound_speed_km_per_s": 7.55, "transverse_sound_speed_km_per_s": 4.4, "mean_sound_speed_km_per_s": 4.88, "debye_temperature_K": 668, "minimum_lattice_thermal_conductivity_W_per_m_K": 1.9}, "structure": {"cell": {"a": 8.994, "b": 8.518, "c": 4.834}, "sites": [["Al", "4c", 0.0735, 0.25, 0.1205], ["Al", "8d", 0.1329, 0.573, 0.4397], ["O", "4c", 0.2644, 0.25, 0.0423], ["O", "8d", 0.0155, 0.0849, 0.3013], ["F", "4c", 0.4781, 0.25, 0.7034], ["F", "8d", 0.2472, 0.5588, 0.1272]], "relaxed_in": "r²SCAN", "starting_structure": "a calculated one from the Materials Project"}, "ground_state": {"method": "r²SCAN", "program": "dft", "energy_above_hull_meV_per_atom": 35, "magnetic_order": "none"}, "run_times": {"this_property": ["r²SCAN relaxation in a fixed cell for the elastic constants, 6 runs (36 atoms, 54 k-points, 5 steps): 37 s to 1.7 min each on 4 vCPUs, summing to 6.2 min.", "r²SCAN relaxation in a fixed cell for the elastic constants (36 atoms, 54 k-points, 2 steps): 3 s on one H100 GPU.", "Together these used 25 vCPU-minutes and 3 s of an H100."]}}